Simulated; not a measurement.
{"material": "amorphous SiO₂/largely crystalline HfO₂ with an oxide layer of 75% Th and 25% B", "family": "dipole layers between amorphous silica and largely crystalline hafnia", "design": {"dopant": "B", "codopant": "Th", "share": 75}, "added_cations_1e14_per_cm2": {"B": 1.81, "Th": 5.44}, "method": "Learned potentials made this structure. NEP89 quenched the two films, and PET-MAD relaxed them, and then, with every mass set to 25 u, melted the middle of the stack at 5000 K, held it at 3200 K for 4.5 ps, cooled it to 1400 K in 9 ps and then to 100 K, and relaxed it. r²SCAN at 500 eV (PAW, Γ point, dipole correction) then relaxed it for up to 12 steps, towards 0.12 eV/Å. Atoms tagged 0 stayed where the potentials put them, and those tagged 2 moved as one body. The undoped stacks' and crystalline oxides' values were calculated beforehand in the DFT code, with the same PAW files. A threshold shift is the vacuum step of a blank, which is the same stack with a layer of HfO₂, less this stack's.", "check_against_measurements": "This method missed its check: for six elements, differences between mean shifts were 0.32 V off, where 0.25 was allowed and predicting no change gives 0.44. That supports a large change's direction, and not its size. The other quantities are unchecked. No measured shift was compared for B. No measured shift was compared for Th.", "limits": "There is no silicon channel, gate metal or fixed charge, and the layer was put at the interface by hand. The potentials have no explicit long-range electrostatics. PET-MAD's energies favour large dipoles more than r²SCAN's do, so it probably exaggerates differences between layers. The slab's free faces can set its gap. The melt's height is fixed by an assumed volume for each oxide, which the added thickness mostly repeats.", "note": "This is one small glass. Its step scatters from glass to glass by 0.6 to 1.2 V, depending on the layer, so only the mean of many is a prediction. A state's shares are as the DFT code divides it among the atoms, and another division would give other shares.", "zero_of_the_shifts": "The blank only adds HfO₂ to HfO₂, which should shift nothing, yet its vacuum step lies 0.26 ± 0.05 V from that of the stack with no layer, for an unknown cause. So the zero of these shifts is unsure by about that much, and those from the blank were mostly more negative than the measured ones.", "threshold_shift_of_all_cells_V": {"mean": -0.376, "standard_error": 0.064, "cells": 128, "mean_from_the_stack_with_no_layer": -0.111}, "r2SCAN": {"vacuum_step_hafnia_less_silica_eV": -1.369, "slab_gap_eV": 4.335, "highest_filled_state_shares": {"Si": 0.0, "O": 0.95, "Hf": 0.02, "Th": 0.03, "B": 0.0}, "lowest_empty_state_shares": {"Si": 0.0, "O": 0.39, "Hf": 0.61, "Th": 0.0, "B": 0.0}, "threshold_shift_V": -0.409, "largest_force_left_eV_per_angstrom": 0.107, "dopants": {"B": {"effective_coordination_number": 2.95, "oxygen_bond_angstrom": 1.378, "share_of_its_oxygens_on_Si": 0.17, "share_of_its_oxygens_on_Hf": 0.17}, "Th": {"effective_coordination_number": 5.22, "oxygen_bond_angstrom": 2.32, "share_of_its_oxygens_on_Si": 0.3, "share_of_its_oxygens_on_Hf": 0.56}}, "Si_O_Si_bridges": 43, "oxygens_on_one_Si": 10, "O_O_bonds": 0}, "structure_from_the_learned_potentials": {"cell_angstrom": [10.5, 10.5, 30.0], "elements": "Si O O Si O O O O O O O O O O Si O O O O Si O Si O Si O O O Si O O Si O Si Si O O O O O Si O O Si Si Si Si Si O O O O O O Si Si O O O Si Si Si Si O O O O O O Si Si O O O O O Hf O O Hf Hf O O O Hf Hf O Hf O Hf O O Hf O O O O O O O O O O Hf Hf O Hf O Hf Hf Hf O O Hf O O O O O O O O Hf O O O O O O Hf O O Hf O Hf Hf O Hf O Hf Hf Hf O O O Th O O Th O Th O B O Th O O B O O O O Th O O O Th O", "tags": "01100000110010110111111101010010011001101110101111100110110000110000011012222112121222122211122222122121112111112111221112112121122211112221212211111111111111111111111", "positions_angstrom": [[5.218, 5.362, 8.25], [0.826, 6.075, 11.603], [8.077, 3.679, 9.455], [4.324, 3.213, 6.361], [1.137, 1.319, 6.176], [6.629, 0.207, 6.379], [0.399, 10.289, 8.331], [4.559, 6.758, 7.691], [1.95, 5.542, 9.224], [2.504, 9.8, 15.849], [2.836, 3.386, 5.719], [2.194, 7.564, 6.906], [1.048, 8.102, 10.004], [7.838, 1.337, 8.496], [1.622, 3.923, 9.317], [9.004, 5.97, 10.325], [4.456, 1.588, 6.489], [9.135, 9.192, 10.119], [5.697, 6.989, 11.873], [10.193, 1.327, 11.984], [5.225, 5.393, 9.865], [4.208, 10.012, 9.646], [3.148, 0.62, 10.12], [2.68, 1.759, 11.143], [0.028, 6.51, 5.758], [9.599, 10.376, 12.43], [10.154, 7.907, 7.912], [9.713, 6.218, 11.763], [5.563, 3.87, 5.485], [4.366, 4.037, 7.783], [0.928, 9.981, 15.548], [4.326, 9.26, 6.538], [7.028, 4.199, 6.186], [9.266, 4.73, 9.298], [9.452, 7.734, 12.323], [3.38, 8.829, 8.903], [7.637, 2.713, 6.395], [5.017, 9.39, 10.872], [3.86, 2.02, 12.205], [1.472, 2.885, 6.455], [3.251, 6.775, 11.061], [5.085, 8.964, 13.5], [5.748, 8.622, 12.09], [0.607, 7.782, 6.588], [1.767, 6.686, 10.418], [0.201, 0.11, 6.709], [8.856, 9.134, 11.732], [0.338, 8.754, 14.652], [1.299, 1.278, 11.822], [7.291, 9.111, 12.041], [5.375, 9.292, 19.028], [1.792, 2.91, 8.047], [9.182, 0.542, 6.398], [4.621, 5.923, 11.29], [8.087, 2.107, 9.932], [9.522, 5.233, 7.808], [7.18, 2.153, 11.275], [2.5, 3.225, 10.464], [10.381, 8.952, 9.144], [7.81, 1.194, 6.894], [5.103, 0.162, 6.931], [3.623, 8.076, 7.477], [0.083, 3.936, 9.785], [9.544, 1.615, 10.512], [5.194, 0.178, 8.538], [0.514, 9.245, 5.874], [6.644, 5.122, 7.481], [0.252, 3.848, 5.982], [9.777, 5.136, 6.22], [3.99, 3.316, 13.177], [10.464, 10.011, 16.897], [8.309, 4.967, 5.499], [7.005, 1.525, 20.184], [5.456, 8.426, 22.691], [5.458, 5.707, 22.506], [1.96, 6.961, 24.088], [1.959, 5.708, 22.506], [0.691, 0.904, 14.819], [8.902, 5.623, 20.233], [5.454, 1.706, 24.08], [7.259, 9.541, 20.826], [3.705, 0.413, 24.444], [3.978, 1.404, 19.513], [7.206, 9.543, 22.977], [0.207, 4.298, 22.994], [1.954, 3.181, 22.698], [3.447, 8.374, 19.256], [7.203, 2.853, 24.514], [8.953, 1.706, 24.082], [8.956, 3.184, 22.701], [9.207, 7.508, 19.543], [7.301, 8.464, 19.036], [3.658, 4.35, 20.886], [7.206, 8.107, 24.51], [1.95, 0.457, 22.493], [8.96, 5.712, 22.512], [8.953, 0.459, 22.493], [1.958, 8.428, 22.69], [4.918, 1.353, 15.794], [0.204, 2.852, 24.515], [5.455, 0.455, 22.492], [5.373, 4.233, 18.671], [3.706, 4.296, 22.987], [1.992, 0.6, 20.321], [0.196, 4.808, 20.794], [5.426, 5.295, 20.314], [3.708, 8.109, 24.509], [2.082, 5.593, 20.342], [0.297, 3.278, 18.244], [0.968, 2.84, 15.062], [8.764, 9.887, 18.729], [9.142, 4.665, 18.487], [5.457, 6.959, 24.089], [3.529, 7.422, 17.518], [6.827, 6.505, 19.214], [9.403, 1.867, 18.87], [7.203, 0.411, 24.449], [3.71, 5.664, 24.461], [6.895, 2.528, 17.307], [3.941, 4.546, 16.493], [3.99, 6.758, 20.265], [3.707, 9.544, 22.973], [7.121, 8.881, 16.962], [5.37, 2.953, 14.032], [7.207, 5.664, 24.467], [8.365, 6.929, 16.367], [8.957, 8.43, 22.699], [0.181, 10.135, 20.736], [8.794, 0.634, 20.337], [5.457, 3.18, 22.695], [0.214, 5.665, 24.47], [1.953, 1.706, 24.081], [7.273, 4.586, 20.906], [5.448, 0.369, 20.38], [2.458, 5.837, 16.669], [1.78, 4.842, 18.488], [0.208, 9.546, 22.975], [0.202, 0.411, 24.45], [8.959, 6.963, 24.095], [0.224, 8.61, 18.514], [7.206, 4.298, 22.992], [7.116, 1.547, 14.716], [3.704, 2.853, 24.51], [0.211, 8.109, 24.508], [7.123, 4.764, 17.126], [4.453, 4.668, 12.339], [2.63, 3.38, 14.027], [8.426, 1.049, 16.847], [1.353, 2.288, 19.638], [4.214, 8.485, 15.468], [9.823, 2.459, 13.115], [7.161, 7.626, 16.371], [9.205, 5.308, 12.98], [4.081, 2.638, 17.539], [6.045, 6.936, 16.048], [2.779, 6.923, 15.015], [5.784, 1.86, 14.897], [1.977, 9.783, 18.783], [9.802, 2.745, 16.424], [3.62, 9.748, 20.909], [1.821, 2.636, 16.868], [7.717, 3.362, 13.192], [1.566, 7.453, 19.721], [0.822, 4.942, 15.6], [7.731, 4.378, 15.084], [10.177, 6.756, 15.005], [0.636, 7.275, 17.093]]}, "structure_after_r2SCAN": {"cell_angstrom": [10.5, 10.5, 30.0], "elements": "Si O O Si O O O O O O O O O O Si O O O O Si O Si O Si O O O Si O O Si O Si Si O O O O O Si O O Si Si Si Si Si O O O O O O Si Si O O O Si Si Si Si O O O O O O Si Si O O O O O Hf O O Hf Hf O O O Hf Hf O Hf O Hf O O Hf O O O O O O O O O O Hf Hf O Hf O Hf Hf Hf O O Hf O O O O O O O O Hf O O O O O O Hf O O Hf O Hf Hf O Hf O Hf Hf Hf O O O Th O O Th O Th O B O Th O O B O O O O Th O O O Th O", "tags": "01100000110010110111111101010010011001101110101111100110110000110000011012222112121222122211122222122121112111112111221112112121122211112221212211111111111111111111111", "positions_angstrom": [[5.218, 5.362, 8.25], [0.803, 6.074, 11.586], [8.062, 3.708, 9.487], [4.324, 3.213, 6.361], [1.137, 1.319, 6.176], [6.629, 0.207, 6.379], [0.399, 10.289, 8.331], [4.559, 6.758, 7.691], [1.932, 5.554, 9.206], [2.389, 10.01, 15.854], [2.836, 3.386, 5.719], [2.194, 7.564, 6.906], [1.048, 8.11, 10.006], [7.838, 1.337, 8.496], [1.612, 3.937, 9.309], [9.009, 6.036, 10.253], [4.456, 1.588, 6.489], [9.131, 9.215, 10.102], [5.701, 7.014, 11.85], [10.152, 1.389, 11.955], [5.245, 5.395, 9.86], [4.195, 10.024, 9.634], [3.117, 0.622, 10.093], [2.65, 1.769, 11.106], [0.028, 6.51, 5.758], [9.545, 10.446, 12.413], [10.154, 7.907, 7.912], [9.688, 6.251, 11.71], [5.563, 3.87, 5.485], [4.366, 4.037, 7.783], [0.852, 10.194, 15.409], [4.326, 9.26, 6.538], [7.028, 4.199, 6.186], [9.263, 4.741, 9.296], [9.482, 7.78, 12.283], [3.38, 8.829, 8.903], [7.637, 2.713, 6.395], [5.023, 9.398, 10.836], [3.83, 2.01, 12.177], [1.472, 2.885, 6.455], [3.243, 6.743, 11.068], [5.066, 9.037, 13.439], [5.746, 8.647, 12.06], [0.607, 7.782, 6.588], [1.76, 6.686, 10.413], [0.201, 0.11, 6.709], [8.852, 9.18, 11.711], [0.331, 8.993, 14.458], [1.255, 1.318, 11.768], [7.294, 9.114, 12.024], [5.116, 9.512, 18.716], [1.792, 2.91, 8.047], [9.182, 0.542, 6.398], [4.638, 5.937, 11.275], [8.052, 2.116, 9.912], [9.522, 5.233, 7.808], [7.089, 2.126, 11.204], [2.506, 3.25, 10.449], [10.381, 8.952, 9.144], [7.81, 1.194, 6.894], [5.103, 0.162, 6.931], [3.623, 8.076, 7.477], [0.075, 3.943, 9.788], [9.507, 1.645, 10.481], [5.194, 0.178, 8.538], [0.514, 9.245, 5.874], [6.644, 5.122, 7.481], [0.252, 3.848, 5.982], [9.777, 5.136, 6.22], [3.956, 3.33, 13.113], [10.275, 10.239, 16.676], [8.309, 4.967, 5.499], [6.752, 1.723, 19.912], [5.201, 8.632, 22.408], [5.202, 5.914, 22.224], [1.704, 7.168, 23.805], [1.703, 5.914, 22.224], [0.723, 1.097, 14.631], [8.648, 5.807, 19.921], [5.199, 1.912, 23.797], [6.987, 9.729, 20.54], [3.449, 0.62, 24.162], [3.735, 1.588, 19.197], [6.95, 9.75, 22.694], [-0.049, 4.505, 22.711], [1.698, 3.388, 22.415], [3.199, 8.552, 19.023], [6.947, 3.06, 24.231], [8.698, 1.913, 23.799], [8.7, 3.391, 22.418], [8.927, 7.714, 19.258], [7.029, 8.652, 18.743], [3.4, 4.544, 20.622], [6.95, 8.314, 24.227], [1.694, 0.664, 22.21], [8.705, 5.919, 22.23], [8.697, 0.666, 22.21], [1.703, 8.635, 22.407], [4.875, 1.039, 15.528], [-0.052, 3.059, 24.233], [5.199, 0.662, 22.209], [5.12, 4.345, 18.449], [3.45, 4.502, 22.704], [1.762, 0.812, 20.04], [-0.059, 5.003, 20.499], [5.167, 5.47, 20.039], [3.452, 8.316, 24.226], [1.84, 5.799, 20.075], [0.118, 3.516, 17.986], [0.832, 3.042, 14.837], [8.462, 10.108, 18.429], [8.894, 4.863, 18.192], [5.202, 7.166, 23.806], [3.448, 7.523, 17.346], [6.55, 6.692, 18.917], [9.152, 2.094, 18.6], [6.947, 0.618, 24.166], [3.454, 5.871, 24.178], [6.522, 2.684, 16.936], [3.989, 4.682, 16.188], [3.735, 6.956, 20.054], [3.452, 9.751, 22.69], [6.826, 9.006, 16.656], [5.259, 2.904, 14.044], [6.952, 5.871, 24.184], [8.206, 7.145, 16.016], [8.702, 8.637, 22.416], [-0.078, 10.323, 20.428], [8.545, 0.847, 20.048], [5.201, 3.387, 22.412], [-0.041, 5.872, 24.187], [1.697, 1.912, 23.798], [7.025, 4.794, 20.629], [5.206, 0.562, 20.099], [2.478, 5.94, 16.401], [1.588, 5.08, 18.213], [-0.048, 9.753, 22.692], [-0.054, 0.618, 24.167], [8.704, 7.17, 23.812], [-0.013, 8.837, 18.315], [6.95, 4.505, 22.709], [7.055, 1.484, 14.476], [3.448, 3.06, 24.227], [-0.044, 8.316, 24.226], [6.777, 4.98, 16.841], [4.555, 4.652, 12.304], [2.566, 3.514, 13.873], [8.256, 1.251, 16.602], [1.071, 2.492, 19.418], [4.146, 8.778, 15.416], [9.757, 2.568, 13.025], [6.987, 7.762, 16.055], [9.105, 5.333, 12.869], [4.017, 2.684, 17.17], [5.881, 7.026, 15.757], [2.658, 7.173, 14.876], [5.715, 1.704, 14.711], [1.755, 9.98, 18.545], [9.688, 2.904, 16.176], [3.394, 9.954, 20.639], [1.73, 2.851, 16.662], [7.58, 3.45, 13.041], [1.322, 7.675, 19.508], [0.779, 5.112, 15.42], [7.514, 4.442, 14.896], [10.192, 7.0, 14.865], [0.463, 7.525, 16.917]]}, "run_times": ["melt and quench of 2 cells with the learned potential PET-MAD, 64 runs (167 atoms): 2,367 to 5,486 s each on 4 vCPUs (AMD EPYC, Intel Xeon).", "r²SCAN relaxation, 128 runs (167 atoms): 151 to 1,305 s each on 16 vCPUs (AMD EPYC, Intel Xeon).", "HSE06 single point, 4 runs (167 atoms): 779 to 1,494 s each on 16 vCPUs (AMD EPYC, Intel Xeon)."]}